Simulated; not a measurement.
{"formula": "CsBeAuS2", "space_group": "Cmme", "property": "relaxed structure and formation energy", "method": {"name": "r²SCAN+rVV10", "program": "dft"}, "notes": ["A learned potential took the relaxation's first steps, and DFT finished it. No distortion of lower symmetry was looked for, except any that an order of spins or orbitals brings, so the crystal may be unstable against one.", "The values with spin–orbit coupling rest on a further run, with no atom moved. All the others leave it out.", "The hull is built from a list of measured and predicted phases of these elements, in the same method. Most of those were relaxed by a learned potential and then loosely by DFT, which in a few left the potential's cell as it was.", "In our tests the cohesive energies of 22 transition metals missed by 0.4 eV per atom on average, and a compound carries its elements' errors in proportion.", "The formation energy is relative to bcc Cs, hcp Be, fcc Au and orthorhombic S₈.", "Our list of phases has no other structure of this formula, so none was compared.", "The gap in r²SCAN+rVV10 is typically 20 to 30% too narrow, by our tests.", "With spin–orbit coupling a gap in r²SCAN+rVV10 is usually too narrow, so it needn't be nearer the real one than the gap without."], "values": {"formation_energy_eV_per_atom": -1.019, "energy_above_hull_meV_per_atom": 10, "cohesive_energy_eV_per_atom": 3.94, "band_gap_eV": 1.56, "gap_is_direct": false, "least_direct_gap_eV": 1.58, "density_g_per_cm3": 5.66, "volume_Å3_per_atom": 23.65, "magnetic_order": "none", "formation_energy_with_spin_orbit_eV_per_atom": -1.013, "band_gap_with_spin_orbit_eV": 1.38, "least_direct_gap_with_spin_orbit_eV": 1.39, "dimensions_of_bonding": 3, "is_polar": false, "nearest_neighbours_Å": {"Be–S": 2.15, "Au–S": 2.35, "Cs–S": 3.53}, "neighbours": {"Cs": "8 S (2 at 3.53, 4 at 3.58 and 2 at 4.16 Å), 2 Au at 3.58 Å, 4 Be at 3.92 Å and 2 Cs at 4.17 Å [2 more S at 4.39 Å]", "Be": "4 S at 2.15 Å [BeS₄ tetrahedron, angles 97 to 117°]", "Au": "2 S at 2.35 Å (180° apart) and 2 Au at 2.85 Å", "S": "2 Be at 2.15 Å, 1 Au at 2.35 Å and 4 Cs (1 at 3.53, 2 at 3.58 and 1 at 4.16 Å)"}, "shortest_distances_of_other_pairs_Å": {"Be–Be": 2.85, "Be–Au": 3.51}, "lowest_mixture_of_other_formulas": [{"formula": "CsAuS", "space_group": "Cmcm", "share_of_atoms": 0.6, "formation_energy_eV_per_atom": -0.89, "structure_is_from": "the Materials Project"}, {"formula": "BeS", "space_group": "F-43m", "share_of_atoms": 0.4, "formation_energy_eV_per_atom": -1.237, "structure_is_from": "the Materials Project"}], "energy_above_that_mixture_meV_per_atom": 10}, "structure": {"cell": {"a": 5.69, "b": 12.946, "c": 6.42}, "sites": [["Cs", "4g", 0, 0.25, 0.2621], ["Be", "4a", 0.25, 0, 0], ["Au", "4d", 0, 0, 0.5], ["S", "8m", 0, 0.0868, 0.8207]], "relaxed_in": "r²SCAN+rVV10", "before_relaxation": {"source": "a calculated one, made by putting other elements into a structure from the Materials Project or the Crystallography Open Database and relaxing it with the learned potential PET-OMat", "space_group": "Cmme", "cell": {"a": 5.737, "b": 13.568, "c": 6.531}, "sites": [["Cs", "4g", 0, 0.25, 0.2371], ["Be", "4a", 0.25, 0, 0], ["Au", "4d", 0, 0, 0.5], ["S", "8m", 0, 0.0813, 0.8208]]}}, "notes_on_the_results": {"notes": ["Through its 4 S, Be shares edges with 2 Be. That count leaves out Cs and Au.", "No moments survive from a start with parallel spins.", "The band gap is indirect, from Γ to the zone-boundary point k = (0, 1, 0). The least direct gap lies at the zone-boundary point k = (0, 1, 0). Here k is in the reciprocal axes of the conventional cell."], "on_the_method": {"known_error": "On compounds with a large volume per atom in our tests, it missed measured formation enthalpies by 0.06 eV per atom and volumes by 1.7% on average. Its competing phases and elements may have used any of our builds. Put on one zero, their energies agreed within 0.13 meV per atom in nine of ten, but about one magnetic run in fifty ended in another state."}}, "run_times": {"relaxation_and_ground_state": ["The learned potential PET-MAD, first guess at the structure, which DFT may not use (10 atoms): 9 s on 4 vCPUs (Intel Xeon).", "r²SCAN+rVV10 single point, 3 runs (10 atoms): from 11 s (36 k-points) to 19 s (48 k-points, spin-polarised) on 4 vCPUs (Intel Xeon), summing to 43 s.", "r²SCAN+rVV10 relaxation (10 atoms, 48 k-points, 6 steps): 21 s on 4 vCPUs (Intel Xeon).", "r²SCAN+rVV10 single point with band energies (10 atoms, 48 k-points, bands at 66 k-points): 8 s on 16 vCPUs (Intel Xeon).", "r²SCAN+rVV10 single point with band energies (10 atoms, 48 k-points, bands at 18 k-points): 13 s on 4 vCPUs (Intel Xeon).", "r²SCAN+rVV10+SOC single point with band energies, 2 runs (10 atoms, 36 k-points): 14 s (bands at 10 k-points) and 14 s (with a search for the band edges over many further k-points) on 16 vCPUs (Intel Xeon).", "Together these used 15 vCPU-minutes."]}}